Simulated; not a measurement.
{"formula": "Sr3W2O9", "space_group": "R-3c", "property": "spin–orbit splittings at the band edges", "method": {"name": "r²SCAN with spin–orbit coupling", "program": "dft", "known_error": "In our tests on 11 semiconductors with no atom heavier than tellurium, r²SCAN's split-off energies were typically 5% under the measured ones (in Carrier and Wei, arXiv:cond-mat/0403409), while its gaps are usually too narrow, and its spin splittings have had only one test against measurement (Sakano et al., arXiv:1205.3005)."}, "notes": ["The bands, and so the gap, were made self-consistent with spin–orbit coupling, with no atom moved.", "The crystal has an inversion, which with time reversal keeps every level twofold, so no band's spins are split.", "Coordinates of k are in the reciprocal axes of the conventional cell.", "The remaining notes are on the crystal's structure and ground state.", "In a wide-gap oxide of Ti, V, Nb, Ta, Mo or W, the gap in r²SCAN is typically 0 to 15% below the measured edge of absorption, by our tests."], "values": {"r²SCAN_gap_without_the_coupling_eV": 3.86, "r²SCAN_gap_with_the_coupling_eV": 3.8, "valence_top_at": "Γ", "conduction_bottom_at": "near k = (0.08, 0.42, 0.04)", "valence_spin_splitting_meV": 0, "valence_spin_splitting_coefficient_α_eV_Å": 0, "conduction_spin_splitting_meV": 0, "conduction_spin_splitting_coefficient_α_eV_Å": 0}, "structure": {"cell": {"a": 9.769, "c": 13.559}, "sites": [["Sr", "18e", 0.3253, 0, 0.25], ["W", "12c", 0, 0, 0.1424], ["O", "18e", 0.8493, 0, 0.25], ["O", "36f", 0.005, 0.1706, 0.4132]], "relaxed_in": "r²SCAN", "starting_structure": "a calculated one from the Materials Project"}, "ground_state": {"method": "r²SCAN", "program": "dft", "energy_above_hull_meV_per_atom": 68, "magnetic_order": "none"}, "notes_on_the_results": {"notes": ["Without the coupling, neither edge is a threefold level that lies clear of the other bands, so no split-off energy is given."]}, "run_times": {"this_property": ["r²SCAN+SOC single point with band energies (28 atoms, 32 k-points, with a search for the band edges over many further k-points): 21 s on 16 vCPUs (AMD EPYC)."]}}